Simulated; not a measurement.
{"formula": "Fe2O3", "space_group": "Ia-3", "property": "Bader charges", "method": {"name": "r²SCAN+U (U = 2.5 eV on Fe), with Bader's analysis of the density", "program": "our DFT code", "known_error": "In our tests on over 100 crystals, our DFT code's and VASP's mean charges of an element differed by 0.01 e in the median, and by about 0.3 e at most, in perchlorates, where our DFT code's match a calculation with all the electrons."}, "notes": ["A Bader charge is not an oxidation state: in a salt it's usually smaller, and in an alloy it also counts how the atoms share the space.", "Our own script averages the atoms' charges, and gives any maximum of the density on a bond between two like atoms of a non-metal or metalloid to those atoms.", "The remaining notes are on the crystal's structure and ground state.", "A real form can lie above another if it is made at high pressure or temperature. DFT can also misrank two forms, as r²SCAN puts rutile above anatase, and hcp Co above bcc.", "In our tests on oxides, the gap in r²SCAN with a U missed measured ones by 0.5 eV on average, and was about as often too wide as too narrow.", "r²SCAN+U can choose the wrong magnetic order, or give one to a crystal that really has none."], "caution": "The crystal's structure or ground state is in some doubt; see the notes after the results.", "values": {"mean_charges_e": {"Fe": 1.92, "O": -1.28}, "mean_basin_volumes_Å3": {"Fe": 7.9, "O": 12.2}}, "structure": {"cell": {"a": 9.422}, "sites": [["Fe", "8a", 0, 0, 0], ["Fe", "24d", 0.284, 0, 0.25], ["O", "48e", 0.0944, 0.1424, 0.6314]], "relaxed_in": "r²SCAN+U (U = 2.5 eV on Fe)", "starting_structure": "a calculated one from the Materials Project"}, "ground_state": {"method": "r²SCAN+U", "program": "our DFT code", "energy_above_hull_meV_per_atom": 39, "magnetic_order": "antiferromagnetic"}, "notes_on_the_results": {"notes": ["The remaining notes are on the crystal's structure and ground state.", "The crystal lies 39 meV per atom above another structure of this formula, a measured one (COD 2101167) in space group R-3c.", "In its magnetic order, a distortion strains the crystal by up to 0.6% and shifts atoms by up to 0.04 Å, which is averaged out in the structure that is given."]}, "run_times": {"this_property": ["Our DFT code, r²SCAN+U single point with Bader charges (80 atoms, 54 k-points, spin-polarised): 5.9 min on 16 vCPUs (AMD EPYC)."]}}